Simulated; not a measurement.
{"formula": "CsHgI2F", "space_group": "P2_1/m", "property": "electric field gradients and quadrupole couplings", "method": {"name": "r²SCAN+rVV10", "program": "dft", "known_error": "These runs use's own PAW data, which differ from the ground state's."}, "notes": ["The gradients are for atoms at rest. Vzz is the tensor's principal value of largest size. A coupling is the size of eQVzz/h, for the isotope's tabulated quadrupole moment Q (Stone, IAEA, INDC(NDS)-0833, 2021). A site's number counts its element's sites in the structure's order.", "Spin–orbit coupling is left out, which can move the gradients at and beside Hg and I. In our tests it moved some heavy elements' by next to nothing, and Bi's in Bi₂Se₃ by over half.", "We haven't compared a gradient at Hg with measurement, so the known error doesn't cover it.", "The remaining notes are on the crystal's structure and ground state.", "The gap of a halide in r²SCAN+rVV10 is typically 25 to 35% too narrow, by our tests.", "With spin–orbit coupling a gap in r²SCAN+rVV10 is usually too narrow, so it needn't be nearer the real one than the gap without."], "caution": "The crystal's structure or ground state is in some doubt; see the notes after the results.", "values": {"sites": {"Cs": {"Vzz_1e21_V_per_m2": 7.16, "asymmetry": 0.57, "isotope": "133Cs", "quadrupole_coupling_size_MHz": 0.594, "highest_NQR_line_MHz": 0.123}, "Hg": {"Vzz_1e21_V_per_m2": -34.1, "asymmetry": 0.13, "Vzz_axis": "towards a neighbouring F", "isotope": "201Hg", "quadrupole_coupling_size_MHz": 319, "highest_NQR_line_MHz": 160}, "I1": {"Vzz_1e21_V_per_m2": -24.8, "asymmetry": 0.53, "isotope": "127I", "quadrupole_coupling_size_MHz": 412, "highest_NQR_line_MHz": 118}, "I2": {"Vzz_1e21_V_per_m2": 63.3, "asymmetry": 0.07, "isotope": "127I", "quadrupole_coupling_size_MHz": 1053, "highest_NQR_line_MHz": 316}, "F": {"Vzz_1e21_V_per_m2": 12.2, "asymmetry": 0.01}}}, "structure": {"cell": {"a": 7.72, "b": 4.665, "c": 10.333, "beta": 106.91}, "sites": [["Cs", "2e", 0.1286, 0.25, 0.3034], ["Hg", "2e", 0.3737, 0.25, 0.8087], ["I", "2e", 0.6571, 0.25, 0.3857], ["I", "2e", 0.7211, 0.25, 0.9577], ["F", "2e", 0.0874, 0.25, 0.7636]], "relaxed_in": "r²SCAN+rVV10", "starting_structure": "a calculated one from the Alexandria database"}, "ground_state": {"method": "r²SCAN+rVV10", "program": "dft", "energy_above_hull_meV_per_atom": 19, "magnetic_order": "none"}, "notes_on_the_results": {"notes": ["The remaining notes are on the crystal's structure and ground state.", "The crystal's strongest bonds, judged by their lengths, formed layers before its relaxation, and now form a three-dimensional network."]}, "run_times": {"this_property": ["r²SCAN+rVV10 single point with electric field gradients (10 atoms, 96 k-points): 53 s on 4 vCPUs (Intel Xeon)."]}}